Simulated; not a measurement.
{"material": "amorphous SiO₂/largely crystalline HfO₂ with an oxide layer of 75% Eu and 25% Pr", "family": "dipole layers between amorphous silica and largely crystalline hafnia", "design": {"dopant": "Eu", "codopant": "Pr", "share": 25}, "added_cations_1e14_per_cm2": {"Eu": 5.44, "Pr": 1.81}, "method": "Learned potentials made this structure. NEP89 quenched the two films, and PET-MAD relaxed them, and then, with every mass set to 25 u, melted the middle of the stack at 5000 K, held it at 3200 K for 4.5 ps, cooled it to 1400 K in 9 ps and then to 100 K, and relaxed it. r²SCAN in VASP at 420 eV (PAW, Γ point, dipole correction) then relaxed it for up to 12 steps, towards 0.12 eV/Å. Atoms tagged 0 stayed where the potentials put them, and those tagged 2 moved as one body. A threshold shift is the vacuum step of a blank, which is the same stack with a layer of HfO₂, less this stack's. The learned potential is poor for open 4f shells, so it melted Y in place of Eu, and only the DFT relaxation tells the two apart. There Eu is trivalent, with its 4f electrons held in the core, so their levels are left out of the gap. The learned potential is poor for open 4f shells, so it melted La in place of Pr, and only the DFT relaxation tells the two apart. There Pr is trivalent, with its 4f electrons held in the core, so their levels are left out of the gap. Our DFT code has no PAW file of Eu, Gd or Yb with 4f in the core, so VASP calculated these cells. The undoped ones are our DFT code's.", "check_against_measurements": "This method missed its check: for six elements, differences between mean shifts were 0.32 V off, where 0.25 was allowed and predicting no change gives 0.44. That supports a large change's direction, and not its size. The other quantities are unchecked. No measured shift was compared for Eu. No measured shift was compared for Pr.", "limits": "There is no silicon channel, gate metal or fixed charge, and the layer was put at the interface by hand. The potentials have no explicit long-range electrostatics. PET-MAD's energies favour large dipoles more than r²SCAN's do, so it probably exaggerates differences between layers. The slab's free faces can set its gap. The melt's height is fixed by an assumed volume for each oxide, which the added thickness mostly repeats.", "note": "This is one small glass. Its step scatters from glass to glass by 0.6 to 1.2 V, depending on the layer, so only the mean of many is a prediction. A state's shares are of its weight inside VASP's PAW spheres, and another division would give other shares.", "caution": "Some of these results are doubtful; see the notes after them.", "zero_of_the_shifts": "The blank only adds HfO₂ to HfO₂, which should shift nothing, yet its vacuum step lies 0.26 ± 0.05 V from that of the stack with no layer, for an unknown cause. So the zero of these shifts is unsure by about that much, and those from the blank were mostly more negative than the measured ones.", "threshold_shift_of_all_cells_V": {"mean": -0.383, "standard_error": 0.066, "cells": 128, "mean_from_the_stack_with_no_layer": -0.118}, "r2SCAN": {"vacuum_step_hafnia_less_silica_eV": -1.314, "slab_gap_eV": 4.12, "highest_filled_state_shares": {"O": 0.91, "Si": 0.0, "Hf": 0.05, "Pr": 0.01, "Eu": 0.04}, "lowest_empty_state_shares": {"O": 0.14, "Si": 0.0, "Hf": 0.86, "Pr": 0.0, "Eu": 0.0}, "threshold_shift_V": -0.025, "largest_force_left_eV_per_angstrom": 0.092, "dopants": {"Eu": {"effective_coordination_number": 5.39, "oxygen_bond_angstrom": 2.317, "share_of_its_oxygens_on_Si": 0.43, "share_of_its_oxygens_on_Hf": 0.61}, "Pr": {"effective_coordination_number": 5.98, "oxygen_bond_angstrom": 2.414, "share_of_its_oxygens_on_Si": 0.42, "share_of_its_oxygens_on_Hf": 0.67}}, "Si_O_Si_bridges": 41, "oxygens_on_one_Si": 14, "O_O_bonds": 0}, "structure_from_the_learned_potentials": {"cell_angstrom": [10.5, 10.5, 30.0], "elements": "O Si O O O O Si O O O Si O O O Si O O Si O Si O Si O O O Si O Si Si O Si Si O O O O Si O O O O O Si O O O O O Si Si Si Si O O O O O O O O Si O O Si Si Si O O Si O Si O Hf O O O Hf Hf Hf O O O Hf Hf O O O Hf Hf O O Hf O O O O Hf O O Hf Hf Hf O O O O O O Hf O Hf O O O O O Hf O Hf Hf O Hf O Hf O O O O O O Hf O Hf O O O O O Hf Hf O O O O O O O Pr O O O O Eu Eu O Eu O O Eu Eu O Pr Eu O", "tags": "10101111011001011011101010001011110111000010000100101010010000010110110022222221112212211212111112211222112221112121212121212121221122121211121111111111111111111111", "positions_angstrom": [[1.831, 1.05, 15.949], [9.276, 6.598, 9.054], [10.293, 0.541, 11.298], [2.996, 5.014, 5.337], [6.816, 2.62, 11.261], [9.384, 6.661, 12.978], [3.804, 6.002, 16.388], [7.915, 3.194, 18.653], [1.563, 6.036, 7.068], [8.592, 6.265, 10.484], [8.837, 0.342, 12.041], [9.256, 2.443, 7.621], [2.486, 1.594, 9.061], [8.168, 4.916, 16.773], [8.118, 1.306, 7.51], [7.508, 0.135, 11.131], [4.023, 4.468, 12.489], [5.619, 5.34, 8.608], [2.546, 0.362, 11.35], [3.453, 0.62, 10.024], [8.942, 9.606, 13.041], [3.418, 9.474, 7.591], [2.995, 2.847, 14.3], [8.483, 7.932, 8.535], [3.749, 0.284, 14.4], [4.455, 5.193, 6.04], [5.246, 6.572, 5.677], [1.819, 4.564, 6.404], [2.509, 1.321, 14.501], [4.248, 5.209, 7.698], [1.195, 1.187, 11.805], [1.159, 4.034, 10.415], [2.592, 5.429, 17.315], [0.055, 4.879, 11.237], [0.328, 7.123, 9.0], [3.648, 6.97, 11.858], [8.96, 3.738, 17.523], [2.535, 4.89, 10.366], [0.644, 3.569, 8.908], [4.739, 2.2, 7.754], [10.146, 8.079, 6.626], [4.772, 8.794, 7.015], [9.201, 5.558, 11.832], [6.522, 4.073, 8.089], [7.016, 1.912, 6.476], [3.622, 9.763, 9.194], [6.17, 6.789, 8.136], [4.985, 1.055, 10.385], [5.922, 2.996, 6.998], [5.887, 7.631, 6.762], [6.606, 1.276, 10.376], [8.675, 8.676, 7.11], [1.881, 5.33, 13.935], [8.685, 10.321, 7.159], [1.369, 2.703, 11.33], [0.257, 4.085, 6.301], [2.465, 3.141, 6.925], [7.505, 10.015, 15.386], [2.119, 8.528, 7.444], [7.323, 1.287, 8.925], [10.026, 3.853, 7.755], [3.101, 0.407, 6.858], [5.366, 3.873, 5.738], [3.827, 5.508, 11.204], [0.922, 7.451, 7.507], [7.544, 2.947, 12.689], [8.254, 4.388, 12.478], [9.201, 5.213, 8.155], [3.17, 4.413, 13.876], [5.122, 5.346, 10.162], [3.167, 1.871, 7.606], [7.318, 8.254, 6.272], [9.787, 2.4, 23.134], [8.432, 9.404, 24.594], [3.182, 5.9, 24.604], [8.432, 5.899, 24.596], [9.8, 5.899, 23.127], [7.131, 4.147, 24.233], [9.8, 9.401, 23.125], [9.561, 5.839, 21.047], [2.065, 0.13, 18.731], [6.965, 0.334, 19.217], [1.885, 7.65, 24.234], [7.137, 7.65, 24.225], [2.05, 2.594, 19.991], [8.374, 0.664, 22.644], [5.982, 2.402, 24.662], [8.533, 4.041, 20.515], [8.407, 7.408, 20.465], [3.124, 4.142, 22.653], [10.091, 4.368, 18.61], [1.878, 0.652, 24.241], [1.67, 9.327, 20.817], [4.325, 9.464, 20.858], [8.65, 1.732, 12.917], [4.818, 9.793, 17.051], [5.409, 9.527, 18.916], [0.73, 2.4, 24.663], [5.653, 4.148, 22.849], [7.536, 8.394, 14.09], [3.245, 4.095, 20.566], [4.548, 5.9, 23.131], [0.404, 4.148, 22.851], [5.992, 5.905, 24.654], [4.288, 2.37, 21.11], [7.209, 5.649, 20.168], [3.136, 7.652, 22.65], [5.652, 0.654, 22.849], [4.536, 2.401, 23.14], [1.983, 5.756, 20.134], [3.032, 0.707, 20.484], [4.38, 6.011, 20.983], [5.993, 9.399, 24.655], [7.092, 2.502, 20.748], [5.663, 7.652, 22.837], [9.673, 2.464, 21.048], [7.131, 0.653, 24.232], [1.775, 7.911, 18.602], [4.547, 9.402, 23.133], [0.333, 9.413, 19.192], [3.174, 2.403, 24.622], [2.874, 7.699, 20.475], [8.375, 4.141, 22.645], [5.913, 2.351, 18.986], [0.741, 5.904, 24.658], [0.26, 9.631, 17.163], [3.181, 9.403, 24.605], [4.485, 0.914, 19.081], [0.404, 0.654, 22.85], [3.123, 0.664, 22.654], [5.499, 6.113, 19.219], [9.617, 2.581, 16.638], [1.879, 4.147, 24.24], [8.424, 2.402, 24.613], [1.618, 8.824, 14.584], [0.414, 7.651, 22.841], [5.718, 8.923, 13.607], [8.387, 7.652, 22.64], [8.438, 0.866, 20.507], [0.928, 6.078, 18.303], [9.225, 9.344, 20.848], [0.74, 9.397, 24.656], [6.889, 7.905, 19.056], [9.704, 7.503, 18.918], [4.288, 7.728, 19.009], [4.18, 4.967, 15.113], [6.624, 2.95, 14.021], [0.999, 2.058, 17.977], [3.528, 7.446, 15.737], [5.922, 2.447, 16.932], [0.05, 6.3, 16.551], [4.819, 4.118, 19.226], [8.522, 7.136, 16.863], [5.723, 0.672, 15.528], [7.073, 6.734, 15.151], [3.679, 8.405, 13.531], [1.249, 1.076, 13.442], [5.243, 5.841, 17.193], [6.395, 4.538, 15.545], [0.489, 6.938, 14.472], [9.898, 0.721, 19.149], [9.925, 10.487, 15.22], [2.496, 9.328, 16.669], [9.315, 8.232, 15.256]]}, "structure_after_r2SCAN": {"cell_angstrom": [10.5, 10.5, 30.0], "elements": "O Si O O O O Si O O O Si O O O Si O O Si O Si O Si O O O Si O Si Si O Si Si O O O O Si O O O O O Si O O O O O Si Si Si Si O O O O O O O O Si O O Si Si Si O O Si O Si O Hf O O O Hf Hf Hf O O O Hf Hf O O O Hf Hf O O Hf O O O O Hf O O Hf Hf Hf O O O O O O Hf O Hf O O O O O Hf O Hf Hf O Hf O Hf O O O O O O Hf O Hf O O O O O Hf Hf O O O O O O O Pr O O O O Eu Eu O Eu O O Eu Eu O Pr Eu O", "tags": "10101111011001011011101010001011110111000010000100101010010000010110110022222221112212211212111112211222112221112121212121212121221122121211121111111111111111111111", "positions_angstrom": [[2.06, 0.908, 15.856], [9.276, 6.598, 9.054], [10.405, 0.457, 11.164], [2.996, 5.014, 5.337], [6.901, 2.598, 11.195], [9.391, 6.668, 12.914], [4.04, 5.792, 16.265], [8.278, 2.986, 18.47], [1.563, 6.036, 7.068], [8.572, 6.233, 10.465], [8.966, 0.284, 11.946], [9.256, 2.443, 7.621], [2.486, 1.594, 9.061], [8.514, 4.764, 16.613], [8.118, 1.306, 7.51], [7.575, 0.092, 11.115], [4.163, 4.346, 12.392], [5.619, 5.34, 8.608], [2.625, 0.372, 11.343], [3.494, 0.63, 10.009], [9.143, 9.568, 12.95], [3.418, 9.474, 7.591], [3.26, 2.62, 14.149], [8.483, 7.932, 8.535], [3.909, 0.1, 14.241], [4.455, 5.193, 6.04], [5.246, 6.572, 5.677], [1.819, 4.564, 6.404], [2.682, 1.143, 14.383], [4.248, 5.209, 7.698], [1.248, 1.141, 11.769], [1.163, 4.0, 10.418], [2.871, 5.206, 17.225], [0.058, 4.866, 11.226], [0.328, 7.123, 9.0], [3.684, 6.871, 11.806], [9.292, 3.551, 17.323], [2.555, 4.823, 10.356], [0.644, 3.569, 8.908], [4.739, 2.2, 7.754], [10.146, 8.079, 6.626], [4.772, 8.794, 7.015], [9.193, 5.531, 11.806], [6.522, 4.073, 8.089], [7.016, 1.912, 6.476], [3.622, 9.763, 9.194], [6.17, 6.789, 8.136], [5.031, 1.026, 10.386], [5.922, 2.996, 6.998], [5.887, 7.631, 6.762], [6.648, 1.23, 10.375], [8.675, 8.676, 7.11], [2.007, 5.023, 13.861], [8.685, 10.321, 7.159], [1.357, 2.676, 11.339], [0.257, 4.085, 6.301], [2.465, 3.141, 6.925], [7.842, 9.864, 15.338], [2.119, 8.528, 7.444], [7.323, 1.287, 8.925], [10.026, 3.853, 7.755], [3.101, 0.407, 6.858], [5.366, 3.873, 5.738], [3.867, 5.409, 11.171], [0.922, 7.451, 7.507], [7.658, 2.857, 12.606], [8.261, 4.367, 12.501], [9.201, 5.213, 8.155], [3.348, 4.198, 13.793], [5.161, 5.306, 10.149], [3.167, 1.871, 7.606], [7.318, 8.254, 6.272], [10.191, 2.243, 22.904], [8.836, 9.247, 24.365], [3.585, 5.743, 24.375], [8.836, 5.742, 24.366], [10.204, 5.742, 22.898], [7.534, 3.99, 24.004], [10.203, 9.244, 22.896], [9.934, 5.668, 20.841], [2.397, -0.032, 18.579], [7.32, 0.179, 19.045], [2.289, 7.492, 24.004], [7.541, 7.493, 23.996], [2.471, 2.45, 19.764], [8.777, 0.507, 22.414], [6.386, 2.245, 24.432], [8.906, 3.874, 20.303], [8.768, 7.233, 20.291], [3.527, 3.985, 22.423], [10.441, 4.169, 18.408], [2.281, 0.495, 24.012], [2.06, 9.166, 20.659], [4.716, 9.311, 20.658], [8.842, 1.721, 12.75], [5.165, 9.612, 16.868], [5.777, 9.37, 18.708], [1.133, 2.243, 24.434], [6.056, 3.99, 22.62], [7.841, 8.251, 13.984], [3.639, 3.943, 20.346], [4.951, 5.743, 22.902], [0.808, 3.99, 22.621], [6.396, 5.748, 24.424], [4.691, 2.216, 20.885], [7.619, 5.484, 19.89], [3.54, 7.495, 22.42], [6.055, 0.497, 22.62], [4.939, 2.244, 22.911], [2.379, 5.605, 19.983], [3.418, 0.554, 20.275], [4.792, 5.859, 20.776], [6.397, 9.241, 24.426], [7.474, 2.35, 20.572], [6.066, 7.494, 22.608], [10.053, 2.313, 20.834], [7.534, 0.496, 24.003], [2.12, 7.742, 18.472], [4.951, 9.245, 22.904], [0.682, 9.246, 19.07], [3.577, 2.246, 24.392], [3.258, 7.548, 20.28], [8.778, 3.984, 22.416], [6.267, 2.178, 18.824], [1.144, 5.746, 24.428], [0.518, 9.416, 17.071], [3.585, 9.246, 24.376], [4.851, 0.731, 18.883], [0.807, 0.497, 22.621], [3.526, 0.507, 22.425], [5.866, 5.963, 19.026], [9.936, 2.39, 16.43], [2.283, 3.99, 24.011], [8.828, 2.245, 24.383], [1.835, 8.746, 14.46], [0.818, 7.494, 22.611], [6.031, 8.925, 13.577], [8.791, 7.495, 22.41], [8.791, 0.723, 20.31], [1.233, 5.923, 18.197], [9.595, 9.189, 20.656], [1.143, 9.24, 24.427], [7.264, 7.757, 18.87], [10.094, 7.327, 18.815], [4.657, 7.579, 18.811], [4.378, 4.75, 15.001], [6.743, 2.694, 13.92], [1.284, 1.886, 17.854], [3.71, 7.215, 15.584], [6.249, 2.312, 16.804], [0.396, 6.225, 16.456], [5.212, 3.975, 19.04], [8.792, 7.053, 16.792], [6.023, 0.538, 15.272], [7.323, 6.624, 15.031], [3.944, 8.332, 13.445], [1.328, 0.982, 13.405], [5.504, 5.696, 17.027], [6.679, 4.401, 15.399], [0.753, 6.81, 14.313], [10.256, 0.562, 18.987], [10.195, 10.35, 15.147], [2.792, 9.16, 16.569], [9.582, 8.104, 15.114]]}, "notes_on_the_results": {"known_limit": "Where our DFT code holds a lanthanide's 4f shell in the core, it uses pslibrary's PAW files with an added f projector. That projector was set by agreement with VASP, so a repeat in VASP isn't wholly independent. "}, "run_times": ["melt and quench of 2 cells with the learned potential PET-MAD, 64 runs (164 atoms): 2,054 to 5,279 s each on 4 vCPUs (AMD EPYC, Intel Xeon).", "r²SCAN relaxation in VASP, 128 runs (164 atoms): 1,186 to 5,922 s each on 16 vCPUs (AMD EPYC, Intel Xeon).", "HSE06 single point in VASP, 4 runs (164 atoms): 1,214 to 2,394 s each on 16 vCPUs (AMD EPYC)."]}